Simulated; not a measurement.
{"formula": "C5H5Ag2Cl2NS", "space_group": "P2_1/c", "property": "electric field gradients and quadrupole couplings", "method": {"name": "r²SCAN+rVV10", "program": "dft", "known_error": "In our tests on 74 crystals, 83 quadrupole couplings of various elements lay typically 10% from the measured ones, and within 25% four times in five, though small ones can be far off."}, "notes": ["The gradients are for atoms at rest. Vzz is the tensor's principal value of largest size. A coupling is the size of eQVzz/h, for the isotope's tabulated quadrupole moment Q (Stone, IAEA, INDC(NDS)-0833, 2021). A site's number counts its element's sites in the structure's order.", "Our tests had no ²H, and no ¹⁴N in a molecule. Where water or a CH₃, NH₃ or NH₄ group turns, a measured coupling is an average, and can be far smaller.", "The remaining notes are on the crystal's structure and ground state.", "r²SCAN+rVV10 puts Cu's and Ag's filled d levels too high, so such a compound's gap is typically 0.6 to 1.1 eV too narrow, and can close."], "caution": "Some of these results are doubtful; see the notes after them.", "values": {"sites": {"Ag1": {"Vzz_1e21_V_per_m2": -5.23, "asymmetry": 0.39}, "Ag2": {"Vzz_1e21_V_per_m2": -12.7, "asymmetry": 0.28}, "C1": {"Vzz_1e21_V_per_m2": -3.26, "asymmetry": 0.63}, "C2": {"Vzz_1e21_V_per_m2": 3.12, "asymmetry": 0.77}, "C3": {"Vzz_1e21_V_per_m2": 2.68, "asymmetry": 0.29}, "C4": {"Vzz_1e21_V_per_m2": 2.75, "asymmetry": 0.3}, "C5": {"Vzz_1e21_V_per_m2": -3.08, "asymmetry": 0.66}, "N": {"Vzz_1e21_V_per_m2": -2.43, "asymmetry": 0.95, "isotope": "14N", "quadrupole_coupling_size_MHz": 1.2, "highest_NQR_line_MHz": 1.19}, "H1": {"Vzz_1e21_V_per_m2": 2.75, "asymmetry": 0.08, "isotope": "2H", "quadrupole_coupling_size_MHz": 0.19, "highest_NQR_line_MHz": 0.147}, "H2": {"Vzz_1e21_V_per_m2": 2.81, "asymmetry": 0.07, "isotope": "2H", "quadrupole_coupling_size_MHz": 0.194, "highest_NQR_line_MHz": 0.149}, "H3": {"Vzz_1e21_V_per_m2": 2.75, "asymmetry": 0.07, "isotope": "2H", "quadrupole_coupling_size_MHz": 0.19, "highest_NQR_line_MHz": 0.146}, "H4": {"Vzz_1e21_V_per_m2": 2.92, "asymmetry": 0.14, "isotope": "2H", "quadrupole_coupling_size_MHz": 0.202, "highest_NQR_line_MHz": 0.158}, "H5": {"Vzz_1e21_V_per_m2": 2.8, "asymmetry": 0.06, "isotope": "2H", "quadrupole_coupling_size_MHz": 0.194, "highest_NQR_line_MHz": 0.148}, "S": {"Vzz_1e21_V_per_m2": 16.4, "asymmetry": 0.29, "isotope": "33S", "quadrupole_coupling_size_MHz": 27.5, "highest_NQR_line_MHz": 14.0}, "Cl1": {"Vzz_1e21_V_per_m2": 2.61, "asymmetry": 0.35, "Vzz_axis": "at 48° to its shortest bond (to Ag)", "isotope": "35Cl", "quadrupole_coupling_size_MHz": 5.16, "highest_NQR_line_MHz": 2.63}, "Cl2": {"Vzz_1e21_V_per_m2": 6.51, "asymmetry": 0.81, "Vzz_axis": "towards a neighbouring Ag", "isotope": "35Cl", "quadrupole_coupling_size_MHz": 12.9, "highest_NQR_line_MHz": 7.09}}}, "structure": {"cell": {"a": 4.169, "b": 10.313, "c": 19.041, "beta": 91.55}, "sites": [["Ag", "4e", 0.212, 0.1479, 0.4797], ["Ag", "4e", 0.2488, 0.6334, 0.5402], ["C", "4e", 0.0069, 0.6271, 0.2454], ["C", "4e", 0.027, 0.1782, 0.1317], ["C", "4e", 0.1184, 0.102, 0.1903], ["C", "4e", 0.1878, 0.7188, 0.8578], ["C", "4e", 0.3083, 0.699, 0.7924], ["N", "4e", 0.2193, 0.7241, 0.2382], ["H", "4e", 0.0516, 0.073, 0.302], ["H", "4e", 0.2632, 0.6558, 0.9006], ["H", "4e", 0.2881, 0.0235, 0.1841], ["H", "4e", 0.319, 0.7419, 0.1904], ["H", "4e", 0.4818, 0.6241, 0.7813], ["S", "4e", 0.1828, 0.1433, 0.0506], ["Cl", "4e", 0.2969, 0.5387, 0.0832], ["Cl", "4e", 0.3195, 0.1459, 0.8679]], "relaxed_in": "r²SCAN+rVV10", "starting_structure": "a measured one from the Crystallography Open Database"}, "ground_state": {"method": "r²SCAN+rVV10", "program": "dft", "energy_above_hull_meV_per_atom": 170, "magnetic_order": "none"}, "notes_on_the_results": {"notes": ["By Löwdin's projections, Cl1's p orbital along the axis of Vzz holds 1.86 electrons, and the two across it 1.90 each on average; Cl2's p orbital along the axis of Vzz holds 1.82 electrons, and the two across it 1.91 each on average. These counts move charge from anions to cations, so they compare only between sites with like neighbours, and to about 0.03 electron. In our tests an imbalance of under 0.2 electron followed the gradient poorly.", "Where the asymmetry is near 1, Vzz's sign and axis say little."]}, "run_times": {"this_property": ["r²SCAN+rVV10 single point with electric field gradients (64 atoms, 48 k-points): 20 s on 16 vCPUs (AMD EPYC).", "r²SCAN+rVV10 single point (64 atoms, 48 k-points): 71 s on 16 vCPUs (Intel Xeon).", "Together these used 24 vCPU-minutes."]}}